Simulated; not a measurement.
{"formula": "NbGeSb", "space_group": "P4/nmm", "property": "relaxed structure and formation energy", "method": {"name": "r²SCAN", "program": "dft", "known_error": "On compounds other than oxides and halides in our tests, it missed measured formation enthalpies by 0.06 eV per atom and volumes by 1.6% on average. Its competing phases and elements may have used any of our builds. Put on one zero, their energies agreed within 0.13 meV per atom in nine of ten, but about one magnetic run in fifty ended in another state."}, "notes": ["A learned potential took the relaxation's first steps, and DFT finished it. No distortion of lower symmetry was looked for, except any that an order of spins or orbitals brings, so the crystal may be unstable against one.", "The values with spin–orbit coupling rest on a further run, with no atom moved. All the others leave it out.", "The hull is built from a list of measured and predicted phases of these elements, in the same method. Most of those were relaxed by a learned potential and then loosely by DFT, which in a few left the potential's cell as it was.", "In our tests the cohesive energies of 22 transition metals missed by 0.4 eV per atom on average, and a compound carries its elements' errors in proportion.", "The states at the Fermi level are averaged over about 0.1 eV.", "The formation energy is relative to bcc Nb, diamond Ge and rhombohedral Sb.", "Our list of phases has no other structure of this formula, so none was compared.", "The relaxed crystal is itself among the listed phases, one from the Materials Project."], "values": {"formation_energy_eV_per_atom": -0.371, "energy_above_hull_meV_per_atom": 0, "cohesive_energy_eV_per_atom": 4.66, "band_gap_eV": 0.0, "states_at_fermi_level_per_eV_per_atom": 0.23, "unenhanced_sommerfeld_coefficient_mJ_per_K2_per_mol_of_atoms": 0.55, "density_g_per_cm3": 8.31, "volume_Å3_per_atom": 19.13, "magnetic_order": "none", "formation_energy_with_spin_orbit_eV_per_atom": -0.371, "band_gap_with_spin_orbit_eV": 0.0, "states_at_fermi_level_with_spin_orbit_per_eV_per_atom": 0.23, "dimensions_of_bonding": 3, "is_polar": false, "nearest_neighbours_Å": {"Ge–Ge": 2.64, "Nb–Ge": 2.75, "Nb–Sb": 2.88}, "neighbours": {"Nb": "4 Ge at 2.75 Å and 5 Sb (4 at 2.88 and 1 at 3.03 Å)", "Ge": "4 Ge at 2.64 Å and 4 Nb at 2.75 Å", "Sb": "5 Nb (4 at 2.88 and 1 at 3.03 Å) and 4 Sb at 3.23 Å"}, "shortest_distances_of_other_pairs_Å": {"Ge–Sb": 3.69, "Nb–Nb": 3.73}, "lowest_mixture_of_other_formulas": [{"formula": "NbGe2", "space_group": "P6_222", "share_of_atoms": 0.5, "formation_energy_eV_per_atom": -0.329, "structure_is_from": "the Materials Project"}, {"formula": "NbSb2", "space_group": "C2/m", "share_of_atoms": 0.5, "formation_energy_eV_per_atom": -0.319, "structure_is_from": "the Materials Project"}], "energy_above_that_mixture_meV_per_atom": -47}, "structure": {"origin_choice": 2, "cell": {"a": 3.731, "c": 8.243}, "sites": [["Nb", "2c", 0.25, 0.25, 0.2455], ["Ge", "2a", 0.75, 0.25, 0], ["Sb", "2c", 0.25, 0.25, 0.6133]], "relaxed_in": "r²SCAN", "before_relaxation": {"source": "a calculated one from the Materials Project", "space_group": "P4/nmm", "origin_choice": 2, "cell": {"a": 3.735, "c": 8.258}, "sites": [["Nb", "2c", 0.25, 0.25, 0.2451], ["Ge", "2a", 0.75, 0.25, 0], ["Sb", "2c", 0.25, 0.25, 0.6136]]}}, "notes_on_the_results": {"notes": ["No lower state came from starting with parallel spins.", "Its electrons could fill whole bands, but these overlap the next by at least 0.81 eV."]}, "run_times": {"relaxation_and_ground_state": ["The learned potential PET-MAD, first guess at the structure, which DFT may not use (6 atoms): 12 s on 4 vCPUs (Intel Xeon).", "r²SCAN single point, 5 runs (6 atoms): from 4 s (72 k-points, spin-polarised) to 8 s (294 k-points, spin-polarised, light settings) on 4 vCPUs, summing to 27 s.", "r²SCAN relaxation (6 atoms, 294 k-points, 6 steps): 8 s on 4 vCPUs (AMD EPYC).", "r²SCAN single point with band energies, 3 runs (6 atoms, 384 k-points): from 6 s (bands at 20 k-points) to 86 s (bands at 569 k-points) on 4 vCPUs, summing to 1.7 min.", "r²SCAN single point with density of states (6 atoms, 216 k-points, 1,728-point k-mesh for the density of states): 10 s on 4 vCPUs (Intel Xeon 6975P-C).", "r²SCAN+SOC single point with density of states (6 atoms, 216 k-points, 1,728-point k-mesh for the density of states): 27 s on 4 vCPUs (Intel Xeon 6975P-C).", "Together these used 12 vCPU-minutes."]}}